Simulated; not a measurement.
{"formula": "La3AlO6", "space_group": "Cmc2_1", "property": "Seebeck coefficient against doping and temperature", "of": {"carriers": "electrons"}, "method": {"name": "Boltzmann equation at a constant relaxation time, on HSE06's bands with spin–orbit coupling, as our own script fitted them to its levels and r²SCAN's", "program": "The DFT code and BoltzTraP2 26.3.1"}, "notes": ["BoltzTraP2 interpolated the bands from 80 k-points that symmetry leaves distinct, and misses further points near the edges by about 3 meV.", "Each mass is that of one parabolic band with as many electrons and the same conductivity or Seebeck coefficient.", "The values without an axis are for grains of all orientations side by side.", "While one sign of carrier conducts, the coefficient depends on how the relaxation time changes with energy, and not on its length. The second set of values has scattering in proportion to the density of states, which in doped crystals missed measurements by more, nearly always falling short, and sometimes had the wrong sign.", "The highest power factor is sought among the dopings of 10¹⁷ to 10²¹ per cm³ that give the coefficient the carriers' own sign, and leave the Fermi level within 0.5 eV of the gap.", "Doping only moves the Fermi level in the static crystal's bands, which is crude at 10²¹ per cm³. Phonon drag and polarons are left out, and whether the crystal can be so doped or so heated isn't calculated.", "The remaining notes are on the crystal's structure and ground state.", "The gap in r²SCAN is typically 20 to 30% too narrow, by our tests."], "caution": "Some of these results are doubtful; see the notes after them.", "structure": {"cell": {"a": 9.367, "b": 11.782, "c": 5.637}, "sites": [["La", "4a", 0, 0.1062, 0], ["La", "8b", 0.1929, 0.3924, 0.0357], ["Al", "4a", 0, 0.307, 0.5763], ["O", "4a", 0, 0.2875, 0.2642], ["O", "4a", 0, 0.4487, 0.6876], ["O", "8b", 0.147, 0.2418, 0.726], ["O", "8b", 0.159, 0.0107, 0.2715]], "relaxed_in": "r²SCAN", "starting_structure": "a calculated one from the Materials Project"}, "values": {"net_doping_per_cm3": [1e+18, 1e+19, 1e+20, 1e+21], "seebeck_coefficient_microvolt_per_K": {"300 K": [-542, -348, -189, -94], "600 K": [-695, -497, -306, -136], "900 K": [-750, -551, -355, -166]}, "seebeck_coefficient_with_scattering_by_density_of_states_microvolt_per_K": {"300 K": [-436, -241, -69, -16], "600 K": [-575, -378, -188, -59], "900 K": [-656, -458, -264, -104]}, "seebeck_coefficient_by_axis_microvolt_per_K": {"a": {"300 K": [-563, -370, -208, -87], "600 K": [-690, -492, -298, -111], "900 K": [-725, -527, -329, -128]}, "b": {"300 K": [-505, -310, -136, -27], "600 K": [-636, -439, -248, -103], "900 K": [-723, -525, -331, -170]}, "c": {"300 K": [-531, -340, -200, -158], "600 K": [-758, -560, -372, -203], "900 K": [-811, -613, -416, -222]}}, "conductivity_over_relaxation_time_1e18_per_ohm_m_s": {"300 K": [0.018, 0.18, 1.5, 8.6], "600 K": [0.0098, 0.098, 0.93, 7.1], "900 K": [0.0072, 0.071, 0.7, 5.9]}, "conductivity_over_relaxation_time_by_axis_1e18_per_ohm_m_s": {"a": {"300 K": [0.031, 0.3, 2.7, 18], "600 K": [0.018, 0.18, 1.7, 13], "900 K": [0.012, 0.12, 1.2, 9.5]}, "b": {"300 K": [0.015, 0.15, 1.1, 2.8], "600 K": [0.0052, 0.052, 0.46, 2.4], "900 K": [0.0031, 0.031, 0.29, 2.1]}, "c": {"300 K": [0.0091, 0.087, 0.66, 5.0], "600 K": [0.0062, 0.062, 0.6, 6.0], "900 K": [0.0061, 0.061, 0.61, 6.2]}}, "fermi_level_above_the_conduction_band_bottom_eV": {"300 K": [-0.09, -0.03, 0.04, 0.13], "600 K": [-0.28, -0.16, -0.04, 0.1], "900 K": [-0.49, -0.31, -0.13, 0.07]}, "conductivity_mass_in_electron_masses": {"300 K": [1.5, 1.6, 1.9, 3.3], "600 K": [2.9, 2.9, 3.0, 4.0], "900 K": [3.9, 3.9, 4.0, 4.8]}, "seebeck_mass_in_electron_masses": {"300 K": [1.5, 1.5, 1.9, 3.4], "600 K": [2.4, 2.4, 2.5, 2.7], "900 K": [2.4, 2.4, 2.4, 2.4]}, "highest_power_factor_over_relaxation_time_1e10_W_per_m_K2_s": {"300 K": 8.0, "600 K": 14, "900 K": 16}, "doping_at_that_power_factor_per_cm3": {"300 K": 7e+20, "600 K": 6e+20, "900 K": 8e+20}, "seebeck_coefficient_at_that_power_factor_microvolt_per_K": {"300 K": -114, "600 K": -169, "900 K": -184}, "gap_of_these_bands_eV": 5.79}, "ground_state": {"method": "r²SCAN", "program": "dft", "energy_above_hull_meV_per_atom": 23, "magnetic_order": "none"}, "notes_on_the_results": {"notes": ["The bands are r²SCAN's, corrected by a fit to HSE06's own levels at 38 k-points. Near the edges the fit misses a point that is left out of it by about 7 meV, on average.", "The bands have a gap of 5.79 eV, against a gap of 4.72 eV in r²SCAN with spin–orbit coupling. HSE06 places f bands only roughly, so these results would be unreliable if the narrow f bands of La lay near a band edge, which this calculation doesn't tell.", "Within 0.3 eV of their bottom, the conduction bands have minima at Γ (one valley), at the zone-boundary point k = (0, 1, 0) (one valley, 0.10 eV higher) and at the zone-boundary point k = (0, 0, 0.5) (one valley, with one spin, 0.27 eV higher). Here k is in the reciprocal axes of the conventional cell. Valleys with a barrier of under 15 meV between them count as one. Where the coupling parts the spins, a valley that is named for a point may lie beside it."], "on_the_method": {"known_error": "In our only tests with gaps over 1 eV in r²SCAN, on three oxides and TiCoSb, whose gaps reach 2.2 eV, it fell short of all 14 measured coefficients, typically by a third."}}, "run_times": {"this_property": ["r²SCAN+SOC single point with band energies, 5 runs (20 atoms, 32 k-points): from 28 s (bands at 4 k-points) to 1.8 min (bands at 65 k-points) on 16 vCPUs (AMD EPYC), summing to 4.6 min.", "Gaussian-process model of a hybrid's correction to the bands, 3 runs: 1 to 2 s each on 4 vCPUs (AMD EPYC), summing to 4 s.", "HSE06+SOC single point with band energies, 4 runs (20 atoms, 3×3×3 k-mesh, light settings): from 2.9 min (bands at 6 k-points) to 4.6 min (bands at 9 k-points) on 32 vCPUs (AMD EPYC), summing to 15 min.", "BoltzTraP2, band interpolation and Boltzmann transport (20 atoms, 50 bands, 80 irreducible k-points): 9 s on 4 vCPUs (AMD EPYC).", "BoltzTraP2, band interpolation and search for valleys (20 atoms, 50 bands, 80 irreducible k-points): 2 s on 4 vCPUs (AMD EPYC).", "Together these used 9.0 vCPU-hours."]}}